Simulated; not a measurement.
{"formula": "GaAlSb2", "space_group": "P-4m2", "property": "a dopant's or impurity's charge states, levels and formation energy", "of": {"defect": "Ge on Al's site"}, "series": ["Guests on Al's site in GaAlSb2 (P-4m2)", "Ge on Al's site in different crystals"], "results": {"r²SCAN+rVV10": {"method": {"name": "r²SCAN+rVV10 supercell at one k-point, searched from several starting structures in PBEsol, corrected for its size, and set against HSE06's band edges, with the energies of the states that are stable or nearly so from a larger supercell of 96 atoms at four k-points", "program": "VASP 6.6.1 for the supercells and the alignment of the band edges, and our DFT code for the host's permittivities, gap in HSE06 and competing phases, with our own scripts for the search, the relaxations and the size correction", "known_error": "As it's run here, 16 levels of single donors were 0.12 eV from measured ones on average, or 39% of their mean depth. It gave no value for 4 more, which may be the harder ones. The tests of the method as it's run here weren't blind: the calculation, and our rules for which values count, were refined after results on those cases had been seen, though nothing was fitted to them. With earlier builds and no larger supercell, a blind test missed our pass mark on 20 donors, whose depths were 0.15 eV from measured ones on average (75% of the mean depth). Formation energies were checked only for 8 interstitial 3d metals in Si, and were 0.43 eV (16%) from measured ones on average, and mostly too low.", "formation_energies": "They are VASP's, all raised by 0.02 eV, which is our DFT code's difference from it on single points at a charge of +1, each with its own elements. That is because VASP's PAW files here are lighter."}, "values": {"host_band_gap_in_HSE06_eV": 1.09, "stable_charges": [1, 0], "transition_levels": [{"charges": "+1/0", "rests_on": "a hydrogen-like model with r²SCAN's band mass", "above_valence_band_eV": 1.08, "below_conduction_band_eV": 0.01, "kind": "shallow donor"}], "formation_energy_with_fermi_level_at_valence_band_top_eV": {"+1": -0.06, "0": 1.02, "-1": 2.41}, "formation_energy_with_fermi_level_in_mid_gap_eV": 0.48, "growth_for_these_energies": {"favours_the_defect": "most", "chemical_potentials_from_elements_at_0_K_eV": {"Ge": 0.0, "Al": -0.48}, "in_equilibrium_with": ["elemental Ge", "elemental Sb", "solid AlSb from the Materials Project"]}}, "bader_charges": {"method": "Bader's partition of r²SCAN+rVV10's density in our DFT code, on VASP's structures and spins, in units of e. They are usually much smaller than formal charges.", "by_the_cell's_charge": {"+1": {"guest": 0.04, "atom_that_it_replaces": 1.84, "nearest_neighbours": [{"element": "Sb", "count": 4, "mean_charge": -0.59, "in_the_perfect_crystal": -1.12}]}}}, "second_code": {"method": "Our DFT code repeated the stable states in r²SCAN+rVV10 as single points on VASP's structures and spins, with its own PAW files and its own energies of the elements. It then searched each for a lower electronic state, with the spin free and the atoms held. The structures, the band edges, any change in a larger supercell and any hydrogen-like estimate are taken from the first calculation, so those aren't checked.", "formation_energy_from_the_elements_in_mid_gap": {"VASP_eV": 0.94, "dft_eV": 0.96, "difference_as_percent": 2.2}, "search_by_charge": {"+1": "It found no state more than 0.05 eV lower."}}}, "HSE06": {"method": {"name": "HSE06 supercell at one k-point, with the atoms relaxed from where r²SCAN+rVV10 left them after a search in PBEsol, and corrected for its size, with r²SCAN+rVV10's changes of energy in a larger supercell of 96 atoms at four k-points", "program": "Our DFT code, after the semilocal runs in VASP 6.6.1, with our own scripts for the search, the relaxations and the size correction", "known_error": "As it's run here, 19 levels of single donors were 0.10 eV from measured ones on average, or 32% of their mean depth. It gave no value for 1 more, which may be the harder ones. The tests of the method as it's run here weren't blind: the calculation, and our rules for which values count, were refined after results on those cases had been seen, though nothing was fitted to them. With an earlier build of VASP, no larger supercell and the atoms held, a blind test missed our pass mark on 20 donors, whose depths were 0.13 eV from measured ones on average (59% of the mean depth)."}, "values": {"host_band_gap_eV": 1.09, "stable_charges": [1, 0], "transition_levels": [{"charges": "+1/0", "rests_on": "a hydrogen-like model with r²SCAN's band mass", "above_valence_band_eV": 1.08, "below_conduction_band_eV": 0.01, "kind": "shallow donor"}]}, "second_code": {"method": "For a random sample, VASP repeated this study in HSE06 with its own PAW files, from the same structures of r²SCAN's, which it relaxed. It shares the host's gap, the step from the supercell's k-point to the valence-band top, the permittivity and r²SCAN's changes in a larger supercell. It tried only the spins that r²SCAN had, and made no search for a lower state.", "formation_energy_from_the_elements_in_mid_gap": {"dft_eV": 1.04, "VASP_eV": 1.04, "difference_as_percent": 0.2}, "result": "Neither code has a settled deep level."}}, "DD-RSH-CAM": {"method": {"name": "DD-RSH-CAM supercell at one k-point, with the atoms relaxed from where r²SCAN+rVV10 left them after a search in PBEsol, and corrected for its size, with r²SCAN+rVV10's changes of energy in a larger supercell of 96 atoms at four k-points", "program": "Our DFT code, after the semilocal runs in VASP 6.6.1, with our own scripts for the search, the relaxations and the size correction", "known_error": "As it's run here, 20 levels of single donors were 0.15 eV from measured ones on average, or 50% of their mean depth, and mostly too deep. The tests of the method as it's run here weren't blind: the calculation, and our rules for which values count, were refined after results on those cases had been seen, though nothing was fitted to them. With an earlier build of VASP, no larger supercell and the atoms held, a blind test missed our pass mark on 17 donors, whose depths were 0.19 eV from measured ones on average (79% of the mean depth)."}, "values": {"host_band_gap_eV": 1.16, "stable_charges": [1, 0], "transition_levels": [{"charges": "+1/0", "rests_on": "a hydrogen-like model with r²SCAN's band mass", "above_valence_band_eV": 1.15, "below_conduction_band_eV": 0.01, "kind": "shallow donor"}]}, "second_code": {"method": "For a random sample, VASP repeated this study in DD-RSH-CAM with its own PAW files, from the same structures of r²SCAN's, which it relaxed. It shares the host's gap, the step from the supercell's k-point to the valence-band top, the permittivity and r²SCAN's changes in a larger supercell. It tried only the spins that r²SCAN had, and made no search for a lower state."}}}, "agreement": "The functionals r²SCAN+rVV10, HSE06 and DD-RSH-CAM agree that this defect can turn positive (a donor level), and that it is stable at a charge of +1 and 0. A level counts here however deep it is, and needn't dope the crystal. The one level that can be compared is (+1/0): r²SCAN+rVV10, HSE06 and DD-RSH-CAM make it shallow by the same hydrogen-like model, and differ by under 1% of the gap. These results aren't independent: the hybrids start from r²SCAN+rVV10's structures and spins, or from each other's, and try no other charge, and r²SCAN+rVV10 takes HSE06's band edges.", "formation_energy_from_the_elements_in_mid_gap": {"about": "The guest comes from its element at 0 K, and any atom that it replaces returns to its own, so no compound limits their chemical potentials. The Fermi level is in the middle of HSE06's gap, and each method has its own lowest charge there. The elements have r²SCAN's structures and magnetic orders in each method, but for weak moments and moves worth under 0.05 eV, and any change that r²SCAN found in a larger supercell is added in each. Unless it's noted otherwise, the r²SCAN and rev-vdW-DF2 values are VASP's, shifted by our DFT code's difference from it on single points in r²SCAN. The HSE06 value comes from the same code and supercells as its levels, with no dispersion forces. The rev-vdW-DF2 value comes from single points in VASP on r²SCAN's structures and spins, at each charge within 0.5 eV of the lowest in r²SCAN. HSE06's and rev-vdW-DF2's formation energies haven't been checked against measurements.", "r²SCAN+rVV10": {"program": "VASP, shifted towards our DFT code", "charge": 1, "energy_eV": 0.96}, "HSE06": {"program": "our DFT code", "charge": 1, "energy_eV": 1.04, "by_charge_with_fermi_level_at_valence_band_top_eV": {"+1": 0.49}}, "rev-vdW-DF2": {"program": "VASP, shifted towards our DFT code", "charge": 1, "energy_eV": 0.86}, "agreement": {"on_the_sign": "they agree", "spread_eV": 0.18, "spread_as_percent_of_the_mean_size": 19}}, "explaining_quantities": {"about": "These are for the first supercell, and the charges that came out stable, except those whose energy is only an estimate. Each functional relaxes from the last one's structure, and stops once it's predicted to gain under 8 meV more (16 in r²SCAN, after its first step), so distances may be a few hundredths of an Å off its own minimum, or still the last one's. One k-point can split bonds that should be equal, by as much as 6% for a soft centre in a narrow gap, and so a splitting of that size doesn't show a real distortion. A guest's move off its site may be false too. Orbitals are Kohn–Sham ones at the supercell's one k-point, which misses the band edges, and count from that functional's own valence-band top with no correction for the cell's charge, so they aren't transition levels. The nearest atoms needn't all be bonded.", "host_band_edges_on_r²SCAN+rVV10's_structure_with_the_mean_potentials_aligned": {"r²SCAN+rVV10": {"valence_band_top_eV": 0.0, "conduction_band_bottom_eV": 0.73}, "HSE06": {"valence_band_top_eV": -0.23, "conduction_band_bottom_eV": 0.86}}, "host_static_permittivity_in_r²SCAN_principal_values": [13.6, 13.6, 13.6], "r²SCAN+rVV10": {"moments_and_shares": "within VASP's atomic spheres", "nearest_atoms_of_the_replaced_atom_Å": {"Sb": [2.66, 2.66, 2.66, 2.66]}, "by_charge": {"+1": {"no_atom_moved_in_this_functional": true, "nearest_atoms_Å": {"Sb": [2.67, 2.67, 2.67, 2.67]}, "guest_off_its_site_Å": 0.01, "largest_move_of_a_host_atom_Å": 0.04, "the_cell's_moment_μB": 0, "highest_filled_orbital": {"eV": -0.21, "percent_on_the_guest": 1}, "lowest_empty_orbital": {"eV": 1.04, "percent_on_the_guest": 26}}}}, "HSE06": {"moments_and_shares": "Hirshfeld's and Voronoi's, in our DFT code", "nearest_atoms_of_the_replaced_atom_Å": {"Sb": [2.65, 2.65, 2.66, 2.66]}, "by_charge": {"+1": {"no_atom_moved_in_this_functional": true, "nearest_atoms_Å": {"Sb": [2.66, 2.66, 2.67, 2.67]}, "guest_off_its_site_Å": 0.01, "largest_move_of_a_host_atom_Å": 0.04, "the_cell's_moment_μB": 0, "highest_filled_orbital": {"eV": -0.25, "percent_on_the_guest": 1}, "lowest_empty_orbital": {"eV": 1.43, "percent_on_the_guest": 13}}}}, "DD-RSH-CAM": {"moments_and_shares": "Hirshfeld's and Voronoi's, in our DFT code", "nearest_atoms_of_the_replaced_atom_Å": {"Sb": [2.65, 2.65, 2.65, 2.65]}, "by_charge": {"+1": {"no_atom_moved_in_this_functional": true, "nearest_atoms_Å": {"Sb": [2.66, 2.66, 2.66, 2.67]}, "guest_off_its_site_Å": 0.01, "largest_move_of_a_host_atom_Å": 0.04, "the_cell's_moment_μB": 0, "highest_filled_orbital": {"eV": -0.24, "percent_on_the_guest": 1}, "lowest_empty_orbital": {"eV": 1.45, "percent_on_the_guest": 13}}}}}, "structure": {"host": {"relaxed_in": "r²SCAN+rVV10", "relaxed_by": "our DFT code", "cell": {"a": 4.338, "c": 6.129}, "sites": [["Ga", "1a", 0, 0, 0], ["Al", "1c", 0.5, 0.5, 0.5], ["Sb", "2g", 0, 0.5, 0.2487]], "starting_structure": "an ordered model of a disordered alloy, made by putting other elements into a structure from the Materials Project or the Crystallography Open Database and relaxing it with the learned potential PET-OMat"}, "defect_in_r²SCAN+rVV10": {"supercell_vectors_Å": [[-4.338, -8.677, -6.129], [4.338, -8.677, 6.129], [-8.677, 4.338, 6.129]], "the_16_nearest_atoms_from_the_guest_by_charge_Å": {"+1": [["Sb", 0.0, 2.17, 1.55], ["Sb", 0.0, -2.17, 1.55], ["Sb", -2.18, 0.01, -1.55], ["Sb", 2.18, 0.01, -1.55], ["Ga", 2.15, -2.19, -3.05], ["Ga", -2.15, -2.19, -3.06], ["Ga", -2.14, 2.2, -3.06], ["Ga", 2.2, 2.14, 3.07], ["Ga", 2.2, -2.14, 3.07], ["Ga", 2.16, 2.2, -3.06], ["Al", -0.01, -4.35, -0.02], ["Al", -4.35, 0.01, 0.05], ["Ga", -2.19, 2.15, 3.07], ["Ga", -2.2, -2.14, 3.08], ["Al", 4.35, -0.01, 0.03], ["Al", 0.01, 4.35, -0.02]]}}}, "notes": {"on all the methods": ["Charges from +1 to −3 were calculated, in a supercell of 48 atoms whose images lie 11.5 Å apart. There, at one mean-value k-point, away from Γ, VASP relaxed 42 defect structures with PBEsol, and then, with r²SCAN+rVV10, the best at each charge that the defect held. A relaxation stops, often at its first step in the second functional, once it is predicted to gain under 4 meV more in the first or 8 meV in the second (16 after its first step), and that gain is counted. One that runs out of steps may have up to 50 meV left. The size correction (after Kumagai and Oba) uses a static permittivity of 13.6. Of the structures in PBEsol, 20 began from random distortions, at charges of +1, 0 and −1. Where PBEsol left other forms near the best there, the lowest few were relaxed in r²SCAN+rVV10 too. Last, four in PBEsol began from the best structure of a nearby charge. That stage found no clearly lower state that is counted.", "Only the nearest neighbours are listed, so longer bonds may be left out.", "Every value leaves out spin–orbit coupling, which in r²SCAN+rVV10 narrows the host's gap by 0.21 eV (28%).", "The host was relaxed with its symmetry kept. On a coarser k-mesh that both codes took, VASP's gap with the supercell's PAW files differs from our DFT code's in HSE06 by +0.032 eV (+2.9%), and in DD-RSH-CAM by +0.132 eV (+11.2%). The conduction-band bottom is set by our DFT code's gap, so depths below it from VASP's cells would change by as much against VASP's own.", "DD-RSH-CAM's share of exact exchange comes from the electronic permittivity in r²SCAN, and wasn't made self-consistent. Fitted to the screening in the random-phase approximation on r²SCAN's bands, its inverse range is 1.15 Å⁻¹.", "The search can still miss a lower structure. In 91 settled defects of a random sample, twelve further random starting structures at each charge that they held lowered the least energy at some Fermi level by over 0.1 eV in 11, in r²SCAN's first supercell. The median of those falls was 0.4 eV (17% of the gap), and the largest 1.9 eV. Counting unstable charges too, 27 of 424 states fell by over 0.1 eV. This record's values include no such further random structures.", "To scale any error here, 0.1 eV is 9.1% of this crystal's gap in HSE06. The tests and other runs of ours that the methods' notes cite mostly used earlier builds of the programs."], "on r²SCAN+rVV10": ["Aligned by the mean electrostatic potential, HSE06's valence-band top lies 0.23 eV below r²SCAN+rVV10's, and its conduction-band bottom 0.13 eV above r²SCAN+rVV10's, whose gap is 0.73 eV with the supercell's settings. Unless it is said below, a deep level stays put while those edges move, so its depth changes by that edge's shift.", "With r²SCAN+rVV10, VASP also relaxed the states that are stable or nearly so in a larger supercell, of 96 atoms whose images lie 15.0 Å apart, and corrected them likewise. That changed their energies by −0.01 eV at +1 and +0.03 eV at −1. In that cell they and the perfect crystal were last relaxed with four k-points in place of one, which by itself changed their energies by up to 0.01 eV. One more state was run in that cell, but at a charge of 0 in a form that isn't r²SCAN+rVV10's stable one, a carrier that was held in the first cell didn't stay localised there by our test, which can be too strict, so its energy is less sure. The results include those changes, while the structures are the first cell's. Any other charge takes the change of the nearest one that was repeated. Counting from the valence-band top, the first cell alone gave (+1/0) shallow, about 0.01 eV from the conduction-band bottom by a hydrogen-like model.", "The level (+1/0) is shallow: no deeper state of its electron was found by a search that began in PBEsol, and a hydrogen-like model with a calculated band mass of 0.14 free-electron masses binds it by roughly 0.01 eV. No negative state was found to be stable in the gap (though the crossing (+1/−1) lies only 0.14 eV inside the conduction band).", "At a charge of +1, it has 4 Sb at 2.67 Å, where Al had 4 Sb at 2.66 Å.", "At a charge of −1 it or the atoms near it can rearrange, but the best such structure that was found misses being stable by 0.30 eV where it comes nearest: it has 3 Sb at 2.70 Å, 1 Al at 3.06 Å and 2 Ga at 3.18 Å, where Al had 4 Sb at 2.66 Å (of which 1 Sb is now 4.07 Å away), and lies 1.7 Å off the site.", "These energies put the crystal 4 meV per atom above its competing phases of other formulas, which is within the functional's error, so it is taken as level with them, which narrows the chemical potentials' range or fixes them.", "With the Fermi level at the valence-band top, the formation energy is 4.37 eV at a charge of −2 and 6.47 eV at −3. By these runs those charges are never stable, and in a larger cell the defect may not keep them.", "With the Fermi level less than 0.06 eV above the valence-band top its energy is below zero, so it would form until it had pushed the Fermi level back.", "The chemical potentials rest on energies at 0 K in r²SCAN+rVV10, by our DFT code, of the elements, the host and any competing phases, each relaxed within its symmetry and searched for lower magnetic states in small cells. Those phases were picked from lists of known and predicted crystals by earlier calculations and learned potentials' estimates, so one may have been missed. Unmeasured cells that seem to be only the host with a little of the guest weren't counted."], "on HSE06": ["Our DFT code then relaxed the perfect cell and six of the defect's structures in HSE06, on the same lattice but without dispersion forces. The perfect cell's atoms moved by up to 0.01 Å, which gained 0.00 eV, and the defect's structures were given the same moves beforehand. The valence-band top and the gap of 1.09 eV are HSE06's by our DFT code for the crystal's own cell, whose atoms were relaxed likewise, but on a k-mesh and with its symmetry kept. That hardly changed the gap.", "At each structure's end our DFT code searched for a lower electronic state, with the net spin free. The atoms were held in that search, so it can miss a state that is lower only once they have moved. For the states that count it found none more than 0.03 eV lower.", "With r²SCAN+rVV10, VASP also relaxed the states that are stable or nearly so in a larger supercell, of 96 atoms whose images lie 15.0 Å apart, and corrected them likewise. That changed their energies by −0.01 eV at +1 and +0.03 eV at −1. In that cell they and the perfect crystal were last relaxed with four k-points in place of one, which by itself changed their energies by up to 0.01 eV. One more state was run in that cell, but at a charge of 0 in a form that isn't r²SCAN+rVV10's stable one, a carrier that was held in the first cell didn't stay localised there by our test, which can be too strict, so its energy is less sure. HSE06 wasn't run in that cell, and its energies at those charges are given the same changes. Any other charge takes the change of the nearest one that was repeated.", "As the Fermi level rises through the gap, the defect's charge goes from +1 to 0. (+1/0) is shallow: no deeper state of its electron was found, and a hydrogen-like model with a calculated band mass of 0.14 free-electron masses binds it by roughly 0.01 eV. No negative state was found to be stable in the gap (though the crossing (+1/−1) lies only 0.14 eV inside the conduction band).", "Counting from the valence-band top, the study from r²SCAN+rVV10's energies, in the same gap, has (+1/0) shallow, about 0.01 eV from the conduction-band bottom by a hydrogen-like model.", "At a charge of +1, it has 4 Sb at 2.67 Å, where Al had 4 Sb at 2.66 Å.", "At a charge of −1 it can rearrange, but the best such structure that was found misses being stable by 0.28 eV where it comes nearest: it has 3 Sb at 2.69 Å, 1 Al at 3.08 Å and 2 Ga at 3.20 Å, where Al had 4 Sb at 2.66 Å (of which 1 Sb is now 4.01 Å away), and lies 1.7 Å off the site.", "The defect's own relaxation in HSE06 gained 0.00 eV at +1, 0.00 eV at 0, 0.01 eV at −1, 0.01 eV at −2 and 0.01 eV at −3.", "A shallow level's depth isn't the hybrid's own, since the model takes the mass and permittivity that the study in r²SCAN used."], "on DD-RSH-CAM": ["Our DFT code then relaxed the perfect cell and six of the defect's structures in DD-RSH-CAM, on the same lattice but without dispersion forces. The perfect cell's atoms moved by up to 0.02 Å, which gained 0.02 eV, and the defect's structures were given the same moves beforehand. The valence-band top and the gap of 1.16 eV are DD-RSH-CAM's by our DFT code for the crystal's own cell, whose atoms were relaxed likewise, but on a k-mesh and with its symmetry kept. That narrowed the gap by 0.01 eV. DD-RSH-CAM's share of exact exchange falls from 100% at short range to 8% at long range, which is the inverse of the crystal's electronic permittivity, and is half way between at 0.4 Å.", "At each structure's end our DFT code searched for a lower electronic state, with the net spin free. The atoms were held in that search, so it can miss a state that is lower only once they have moved. For the states that count it found none more than 0.03 eV lower.", "With r²SCAN+rVV10, VASP also relaxed the states that are stable or nearly so in a larger supercell, of 96 atoms whose images lie 15.0 Å apart, and corrected them likewise. That changed their energies by −0.01 eV at +1 and +0.03 eV at −1. In that cell they and the perfect crystal were last relaxed with four k-points in place of one, which by itself changed their energies by up to 0.01 eV. One more state was run in that cell, but at a charge of 0 in a form that isn't r²SCAN+rVV10's stable one, a carrier that was held in the first cell didn't stay localised there by our test, which can be too strict, so its energy is less sure. DD-RSH-CAM wasn't run in that cell, and its energies at those charges are given the same changes. Any other charge takes the change of the nearest one that was repeated.", "As the Fermi level rises through the gap, the defect's charge goes from +1 to 0. (+1/0) is shallow: no deeper state of its electron was found, and a hydrogen-like model with a calculated band mass of 0.14 free-electron masses binds it by roughly 0.01 eV. No negative state was found to be stable in the gap (though the crossing (+1/−1) lies only 0.05 eV inside the conduction band).", "Counting from the valence-band top, the study from r²SCAN+rVV10's energies, in HSE06's gap of 1.1 eV, has (+1/0) shallow, about 0.01 eV from the conduction-band bottom by a hydrogen-like model.", "At a charge of +1, it has 4 Sb at 2.66 Å, where Al had 4 Sb at 2.65 Å.", "At a charge of −1 it can rearrange, but the best such structure that was found misses being stable by 0.12 eV where it comes nearest: it has 3 Sb at 2.69 Å, 1 Al at 3.07 Å and 2 Ga at 3.19 Å, where Al had 4 Sb at 2.65 Å (of which 1 Sb is now 3.98 Å away), and lies 1.7 Å off the site.", "The defect's own relaxation in DD-RSH-CAM gained 0.00 eV at +1, 0.00 eV at 0, 0.01 eV at −1, 0.01 eV at −2 and 0.01 eV at −3.", "A shallow level's depth isn't the hybrid's own, since the model takes the mass and permittivity that the study in r²SCAN used."]}, "run_times": ["HSE06 single point, with a search for lower states, in our DFT code (48 atoms): 128 s on 8 vCPUs (AMD EPYC).", "HSE06 relaxation, with a search for lower states, in our DFT code, 7 runs (48 atoms): 73 to 463 s each on 8 vCPUs (AMD EPYC, Intel Xeon).", "HSE06 band edges of the host in our DFT code (4 atoms): 7 s on 16 vCPUs (AMD EPYC).", "HSE06 relaxation of the host's own cell in our DFT code (4 atoms): 20 s on 8 vCPUs (Intel Xeon).", "HSE06 band edges of the host in our DFT code (4 atoms): 28 s on 8 vCPUs (Intel Xeon).", "DD-RSH-CAM single point, with a search for lower states, in our DFT code (48 atoms): 149 s on 8 vCPUs (AMD EPYC).", "DD-RSH-CAM relaxation, with a search for lower states, in our DFT code, 7 runs (48 atoms): 109 to 718 s each on 8 vCPUs (AMD EPYC, Intel Xeon).", "DD-RSH-CAM band edges of the host in our DFT code (4 atoms): 7 s on 16 vCPUs (AMD EPYC).", "DD-RSH-CAM relaxation of the host's own cell in our DFT code (4 atoms): 11 s on 8 vCPUs (AMD EPYC).", "DD-RSH-CAM band edges of the host in our DFT code (4 atoms): 43 s on 8 vCPUs (Intel Xeon).", "HSE06 single point of a reference in our DFT code, 2 runs (1 to 2 atoms): 11 to 16 s each on 8 vCPUs (AMD EPYC).", "r²SCAN+rVV10 single point, with a search for lower states, in our DFT code, 2 runs (48 atoms): 32 to 51 s each on 8 vCPUs (AMD EPYC).", "r²SCAN+rVV10 single point of a reference in our DFT code, 2 runs (1 to 2 atoms): 4 to 5 s each on 8 vCPUs (AMD EPYC, Intel Xeon)."]}